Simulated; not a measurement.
{"formula": "CeMn2I8", "space_group": "C2/m", "property": "effective masses", "method": {"name": "r²SCAN+U+rVV10 without spin–orbit coupling or phonons, as the bare bands' conductivity masses, averaged over each edge's carriers at 300 K", "program": "The DFT code and BoltzTraP2 26.3.1"}, "notes": ["A carrier's mass is the harmonic mean over directions.", "The distance to the next band is the least at one k-point, among the states within 0.1 eV of the edge.", "Spin–orbit coupling on its heavy atoms can change the masses markedly.", "The moments are held in their order, which a real crystal may have lost at 300 K. Another order, even of nearly the same energy, can halve or double a heavy mass.", "Values are capped at 50 mₑ. A heavier mass is only rough, and the interpolation's noise can make it far too light.", "These masses can depend strongly on the U, and with the same U two codes differed by a quarter in one of our tests. Real carriers in such a crystal may hop as small polarons, which are left out.", "The remaining notes are on the crystal's structure and ground state.", "r²SCAN leaves the 4f electron of trivalent Ce at the Fermi level, which can make an insulator a metal. A partly filled 4f shell has several states in r²SCAN, and a calculation can end in one that is up to 0.1 eV per atom above the lowest.", "In our tests on five chlorides and bromides, the gap in r²SCAN with a U was up to 1.5 eV too narrow.", "With spin–orbit coupling a gap in r²SCAN+U+rVV10 is usually too narrow, so it needn't be nearer the real one than the gap without.", "r²SCAN+U+rVV10 can choose the wrong magnetic order, or give one to a crystal that really has none."], "caution": "Some of these results are doubtful; see the notes after them.", "values": {"electron_mass_mₑ": "over 50", "electron_masses_by_direction_mₑ": {"along b": "over 50", "at 11° from the normal to the bc plane": "over 50", "at 11° from c": "over 50"}, "electron_density_of_states_mass_mₑ": 21, "effective_density_of_conduction_states_at_300_K_per_cm3": 2.4e+21, "distance_to_the_next_conduction_band_of_its_spin_eV": 0.05, "hole_mass_mₑ": 3.2, "hole_masses_by_direction_mₑ": {"at 14° from c": 2.3, "at 14° from the normal to the bc plane": 3.4, "along b": 4.5}, "hole_density_of_states_mass_mₑ": 3.7, "effective_density_of_valence_states_at_300_K_per_cm3": 1.8e+20, "distance_to_the_next_valence_band_of_its_spin_eV": 0.0}, "structure": {"cell": {"a": 11.775, "b": 11.582, "c": 8.075, "beta": 115.25}, "sites": [["Ce", "2a", 0, 0, 0], ["Mn", "4i", 0.3402, 0, 0.3728], ["I", "4i", 0.1313, 0, 0.7623], ["I", "4i", 0.474, 0, 0.7418], ["I", "8j", 0.1861, 0.1859, 0.2376]], "relaxed_in": "r²SCAN+U+rVV10 (U = 1.7 eV on Mn)", "starting_structure": "a calculated one from the Alexandria database"}, "ground_state": {"method": "r²SCAN+U+rVV10", "program": "dft", "energy_above_hull_meV_per_atom": 106, "magnetic_order": "antiferromagnetic"}, "notes_on_the_results": {"notes": ["Electrons: 1200 mₑ along b, 3800 at 11° from the normal to the bc plane and 9000 at 11° from c, with a harmonic mean of 2400. Their density-of-states mass, with all bands and valleys, is 20.7 mₑ. At the edge's own wavevector, the next band of its spin lies 0.05 eV higher. Among the states within 0.1 eV of the edge, that vertical distance is no smaller.", "The gap of these bands, 0.74 eV, is well under HSE06's, 1.60, so their edges may be other states than the real ones, or have other shapes.", "The conduction band may be cerium's 4f, which r²SCAN misplaces.", "The magnetic cell is twice as large as the crystal's primitive cell. That folds the bands, so the next band can be the same one, brought from another wavevector.", "The remaining notes are on the crystal's structure and ground state.", "The ground state's band edges weren't searched for again with spin–orbit coupling, so its gap with that may be too wide.", "Its Ce comes out tetravalent, with no moment, which is doubtful in a compound without N, O, F or Cl: in our tests Ce was trivalent in all 30 such compounds that had a gap and a measured structure, though most of their formulas ask for that. So the real crystal, if it exists, may have moments on Ce, and then a narrower gap or none, whatever the method's usual error."], "on_the_method": {"known_error": "We have no test on magnets or on bands as narrow as its electrons' and holes', whose masses depend strongly on the functional and the U, and whose real carriers often hop as small polarons."}}, "run_times": {"this_property": ["r²SCAN+U+rVV10 single point with band energies, 8 runs (22 atoms, 50 k-points, spin-polarised): from 3.0 min (bands at 2 k-points) to 17 min (bands at 150 k-points) on 16 vCPUs, summing to 62 min.", "BoltzTraP2, band interpolation and Boltzmann transport (22 atoms, 46 bands, 273 irreducible k-points): 8 s on 4 vCPUs (Intel Xeon).", "Together these used 17 vCPU-hours."]}}